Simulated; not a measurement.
{"formula": "KClO4", "space_group": "F-43m", "property": "relaxed structure and formation energy", "method": {"name": "r²SCAN", "program": "dft", "known_error": "On oxides and halides in our tests, it missed measured formation enthalpies by 0.07 eV per atom and volumes by 1% on average. Its competing phases and elements may have used any of our builds. Put on one zero, their energies agreed within 0.13 meV per atom in nine of ten, but about one magnetic run in fifty ended in another state."}, "notes": ["A learned potential took the relaxation's first steps, and DFT finished it. No distortion of lower symmetry was looked for, except any that an order of spins or orbitals brings, so the crystal may be unstable against one.", "The hull is built from a list of measured and predicted phases of these elements, in the same method. Most of those were relaxed by a learned potential and then loosely by DFT, which in a few left the potential's cell as it was.", "The formation energy is relative to bcc K, Cl₂ molecules and O₂ molecules.", "A real form can lie above another if it is made at high pressure or temperature. DFT can also misrank two forms, as r²SCAN puts rutile above anatase, and hcp Co above bcc.", "The gap in r²SCAN is typically 20 to 30% too narrow, by our tests."], "values": {"formation_energy_eV_per_atom": -0.68, "energy_above_hull_meV_per_atom": 86, "cohesive_energy_eV_per_atom": 2.93, "band_gap_eV": 6.04, "gap_is_direct": true, "least_direct_gap_eV": 6.04, "density_g_per_cm3": 2.22, "volume_Å3_per_atom": 17.29, "magnetic_order": "none", "dimensions_of_bonding": 3, "is_polar": false, "nearest_neighbours_Å": {"Cl–O": 1.45, "K–O": 3.13}, "neighbours": {"K": "12 O at 3.13 Å", "Cl": "4 O at 1.45 Å", "O": "1 Cl at 1.45 Å and 3 K at 3.13 Å"}, "lowest_mixture_of_other_formulas": [{"formula": "O2", "space_group": "C2/m", "share_of_atoms": 0.667, "formation_energy_eV_per_atom": -0.028, "structure_is_from": "the Materials Project"}, {"formula": "KCl", "space_group": "Fm-3m", "share_of_atoms": 0.333, "formation_energy_eV_per_atom": -2.238, "structure_is_from": "the Materials Project"}], "energy_above_that_mixture_meV_per_atom": 86}, "measured": ["Measured on KClO4 (Pnma): band gap 6.0 eV (approximate value).", "Measured: density 2.177 g/cm³ (cubic, 613 K, X-ray density, X-ray powder diffraction).", "Measured on KClO4 (Pnma): formation enthalpy -103.4 kcal/mol (298 K).", "Measured on KClO4 (orthorhombic, Pnma): formation enthalpy -433.5 kJ/mol (298 K).", "Measured on KClO4 (Pnma): formation enthalpy -432.8 kJ/mol (298.15 K).", "Measured: volume 17.37 Å³/atom (diffraction)."], "structure": {"cell": {"a": 7.459}, "sites": [["K", "4a", 0, 0, 0], ["Cl", "4b", 0.5, 0.5, 0.5], ["O", "16e", 0.3877, 0.3877, 0.3877]], "relaxed_in": "r²SCAN", "before_relaxation": {"source": "a calculated one from the Materials Project", "space_group": "F-43m", "cell": {"a": 7.371}, "sites": [["K", "4a", 0, 0, 0], ["Cl", "4b", 0.5, 0.5, 0.5], ["O", "16e", 0.3877, 0.3877, 0.3877]]}}, "notes_on_the_results": {"notes": ["Another structure of this formula, a measured one (COD 9011079) in space group Pnma, lies 58 meV per atom below the crystal. That structure has a formation energy of −0.737 eV per atom and 14.9 Å³ per atom, and is listed with 24 atoms in its primitive cell. On its own mesh of k-points, that structure's gap is 6.8 eV in r²SCAN.", "The relaxed crystal is itself among the listed phases, one from the Materials Project, and the Materials Project or the COD lists a sample in its space group.", "No moments survive from a start with parallel spins.", "The band gap is direct, at Γ. The valence bands are as high at L, to within 0.01 eV."]}, "run_times": {"relaxation_and_ground_state": ["r²SCAN single point, 2 runs (6 atoms): 4 s (5×5×5 k-mesh, spin-polarised) and 6 s (7×7×7 k-mesh) on 4 vCPUs (Intel Xeon).", "r²SCAN relaxation (6 atoms, 5×5×5 k-mesh, 5 steps): 7 s on 4 vCPUs (Intel Xeon).", "r²SCAN single point with band energies, 2 runs (6 atoms, 5×5×5 k-mesh): 5 s (bands at 30 k-points) and 5 s (bands at 5 k-points) on 4 vCPUs (Intel Xeon).", "Together these used 1.8 vCPU-minutes."]}}